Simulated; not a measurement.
{"formula": "Fe2(C2O4)(HPO4)2·4H2O", "space_group": "P2_1/c", "property": "relaxed structure and formation energy", "method": {"name": "r²SCAN+U+rVV10 (U = 2.5 eV on Fe)", "program": "dft", "known_error": "On molecular and organic crystals with hydrogen in our tests, none with a Hubbard U, it put 14 formation energies 0.1 eV per atom below their measured enthalpies, and made volumes 5% too small, on average. Its competing phases and elements may have used any of our builds. Put on one zero, their energies agreed within 0.13 meV per atom in nine of ten, but about one magnetic run in fifty ended in another state."}, "notes": ["The hull is built from a list of measured and predicted phases of these elements, in the same method. Most of those were relaxed by a learned potential and then loosely by DFT, which in a few left the potential's cell as it was.", "The energies of the metals with a U, and of O₂, F₂ and Cl₂, each have a shift that is fitted to measured formation enthalpies.", "The formation energy leaves out zero-point energy, which matters with so much hydrogen.", "A label such as H1 counts that element's sites, in the structure's order.", "Our list of phases has no other structure of this formula, so none was compared.", "Its gap is called direct or indirect in the zone of the magnetic cell, which is twice as large as the crystal's primitive cell and folds its bands.", "In our tests on oxides, the gap in r²SCAN with a U missed measured ones by 0.5 eV on average, and was about as often too wide as too narrow.", "r²SCAN+U+rVV10 can choose the wrong magnetic order, or give one to a crystal that really has none."], "values": {"formation_energy_eV_per_atom": -1.531, "energy_above_hull_meV_per_atom": 20, "band_gap_eV": 2.98, "gap_is_direct": true, "least_direct_gap_eV": 2.98, "density_g_per_cm3": 2.57, "volume_Å3_per_atom": 9.35, "magnetic_order": "antiferromagnetic", "kind_of_order_is_decided_in_this_method": true, "net_moment_μB_per_formula_unit": 0.0, "dimensions_of_bonding": 3, "is_polar": false, "nearest_neighbours_Å": {"H–O": 0.98, "C–O": 1.24, "P–O": 1.52, "Fe–O": 1.95}, "neighbours": {"Fe": "6 O at 1.95 to 2.10 Å [FeO₆ octahedron, angles 78 to 98°]", "H1, H2, H4 and H5": "1 O at 0.98 to 1.01 Å, facing 1 O at 1.62 to 1.73 Å (O–H···O 168 to 173°)", "H3": "1 O at 0.98 Å, facing 1 O at 1.86 Å (O–H···O 164°)", "C": "2 O at 1.24 and 1.26 Å (127° apart) and 1 C at 1.53 Å", "P": "4 O at 1.52 to 1.57 Å", "O1, O2 and O3": "1 P at 1.52 to 1.54 Å and 1 Fe at 1.95 to 1.97 Å (P–O–Fe 133 to 135°)", "O4": "1 H at 1.01 Å and 1 P at 1.57 Å", "O5": "2 H at 0.98 Å (104° apart)", "O6 and O8": "1 C at 1.24 to 1.26 Å and 1 Fe at 2.10 Å (C–O–Fe 114°)", "O7": "2 H at 0.98 and 0.99 Å (108° apart) and 1 Fe at 2.06 Å"}, "lowest_mixture_of_other_formulas": [{"formula": "Fe(H2PO4)2·2H2O", "space_group": "P2_1/c", "share_of_atoms": 0.656, "formation_energy_eV_per_atom": -1.622, "structure_is_from": "the Materials Project"}, {"formula": "FeCO3", "space_group": "C2/c", "share_of_atoms": 0.156, "formation_energy_eV_per_atom": -1.604, "structure_is_from": "the Materials Project"}, {"formula": "CO2", "space_group": "Pa-3", "share_of_atoms": 0.094, "formation_energy_eV_per_atom": -1.419, "structure_is_from": "the Materials Project"}, {"formula": "H2O", "space_group": "R-3", "share_of_atoms": 0.094, "formation_energy_eV_per_atom": -1.085, "structure_is_from": "the Materials Project"}], "energy_above_that_mixture_meV_per_atom": 20}, "measured": ["Measured: volume 9.59 Å³/atom (120 K, diffraction)."], "structure": {"cell": {"a": 7.035, "b": 9.225, "c": 9.452, "beta": 102.58}, "sites": [["Fe", "4e", 0.1878, 0.1861, 0.4665], ["H", "4e", 0.1848, 0.6797, 0.4553], ["H", "4e", 0.2739, 0.6318, 0.6691], ["H", "4e", 0.2438, 0.5174, 0.464], ["H", "4e", 0.4133, 0.1772, 0.2012], ["H", "4e", 0.4897, 0.6598, 0.4355], ["C", "4e", 0.4668, 0.5362, 0.0632], ["P", "4e", 0.0394, 0.6014, 0.7841], ["O", "4e", -0.0012, 0.193, 0.5892], ["O", "4e", 0.0417, 0.0603, 0.3162], ["O", "4e", 0.1089, 0.1342, 0.8568], ["O", "4e", 0.2478, 0.6511, 0.7681], ["O", "4e", 0.2892, 0.6131, 0.5014], ["O", "4e", 0.319, 0.0138, 0.5978], ["O", "4e", 0.3862, 0.1784, 0.0948], ["O", "4e", 0.4325, 0.1424, 0.3792]], "relaxed_in": "r²SCAN+U+rVV10 (U = 2.5 eV on Fe)", "before_relaxation": {"source": "a calculated one from the Materials Project", "space_group": "P2_1/c", "cell": {"a": 7.364, "b": 9.402, "c": 9.584, "beta": 102.93}, "sites": [["Fe", "4e", 0.1882, 0.1785, 0.4593], ["H", "4e", 0.2034, 0.6572, 0.4517], ["H", "4e", 0.2621, 0.6504, 0.6836], ["H", "4e", 0.2899, 0.5086, 0.5064], ["H", "4e", 0.4096, 0.1735, 0.1914], ["H", "4e", 0.4969, 0.6634, 0.4464], ["C", "4e", 0.4717, 0.5323, 0.0657], ["P", "4e", 0.0308, 0.6126, 0.791], ["O", "4e", 0.0083, 0.1968, 0.5806], ["O", "4e", 0.0417, 0.0486, 0.3172], ["O", "4e", 0.1125, 0.146, 0.8485], ["O", "4e", 0.231, 0.6694, 0.779], ["O", "4e", 0.3087, 0.6121, 0.5188], ["O", "4e", 0.3271, 0.0158, 0.5978], ["O", "4e", 0.3836, 0.1792, 0.085], ["O", "4e", 0.423, 0.1306, 0.3695]]}}, "notes_on_the_results": {"notes": ["DFT reaches this structure both by itself and after a learned potential has taken the relaxation's first steps. No distortion of lower symmetry was looked for, except any that an order of spins or orbitals brings, so the crystal may be unstable against one.", "Through its 6 O, Fe shares corners with 3 P. Through its 4 O, P shares corners with 3 Fe. That count leaves out C.", "The formation energy is relative to Fe's fitted energy, H₂ molecules, graphite, black P (measured enthalpies usually start from red P or else from white P, which lies higher) and O₂'s fitted energy.", "Occupations of the d shells' natural orbitals, out of 1 for each spin, with U = 2.5 eV on Fe: Fe, majority 1.00 × 3, 0.99 × 2 and minority 0.23, 0.21, 0.10, 0.09, 0.07."]}, "run_times": {"relaxation_and_ground_state": ["The learned potential PET-OMat, first guess at the structure, which DFT may not use (64 atoms): 26 s on 4 vCPUs (AMD EPYC).", "r²SCAN+U+rVV10 single point, 20 runs: from 10 s (64 atoms, 20 k-points, light settings) to 2.3 min (128 atoms, 12 k-points, spin-polarised, light settings) on 16 vCPUs, summing to 8.5 min.", "r²SCAN+U+rVV10 relaxation, 5 runs (spin-polarised): from 29 s (64 atoms, 12 k-points, 9 steps) to 93 s (64 atoms, 72 k-points, 2 steps) on 16 vCPUs, summing to 4.7 min.", "r²SCAN+U+rVV10 single point with band energies, 2 runs (128 atoms, 36 k-points, spin-polarised): 76 s (bands at 19 k-points) and 95 s (bands at 37 k-points) on 16 vCPUs (AMD EPYC).", "Together these used 4.3 vCPU-hours."]}}